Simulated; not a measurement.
{"formula": "K3Na3Nb8O15(PO4)5", "space_group": "R32", "property": "band gap", "method": {"name": "HSE06, without phonons or spin–orbit coupling", "program": "dft", "known_error": "We have no test on such magnets, and in our tests on 44 magnetic insulators of 3d metals HSE06 missed the measured gap by 0.7 eV on average."}, "notes": ["The least direct gap is taken within one spin.", "HSE06's band edges were sought on its k-mesh, at points where the ground state's bands lie at or near their edges, and where its own levels pointed to a narrower gap. So a place that symmetry doesn't fix is usually taken from those bands, and is only rough.", "Coordinates of k are in the reciprocal axes of the conventional cell.", "The remaining notes are on the crystal's structure and ground state.", "r²SCAN can choose the wrong magnetic order, or give one to a crystal that really has none."], "caution": "The crystal's structure or ground state is in some doubt; see the notes after the results.", "structure": {"cell": {"a": 9.008, "c": 30.384}, "sites": [["K", "9d", 0.5894, 0, 0], ["Na", "9e", 0.7851, 0, 0.5], ["Nb", "6c", 0, 0, 0.2345], ["Nb", "18f", 0.0058, 0.24, 0.0633], ["P", "6c", 0, 0, 0.4073], ["P", "9e", 0.4435, 0, 0.5], ["O", "6c", 0, 0, 0.4566], ["O", "9d", 0.2357, 0, 0], ["O", "18f", 0.0035, 0.1815, 0.2663], ["O", "18f", 0.0104, 0.8287, 0.9316], ["O", "18f", 0.0313, 0.2852, 0.1313], ["O", "18f", 0.0546, 0.856, 0.8117], ["O", "18f", 0.0495, 0.1773, 0.6122]], "relaxed_in": "r²SCAN", "starting_structure": "a measured one from the Crystallography Open Database"}, "values": {"band_gap_eV": 0.36, "gap_type": "indirect", "valence_top_at": "near k = (0.32, 0.35, 0.5)", "conduction_bottom_at": "zone-boundary point k = (0, 0.5, 1)", "least_direct_gap_eV": 0.39, "least_direct_gap_at": "near k = (0.17, 0.42, 1)"}, "ground_state": {"method": "r²SCAN", "program": "dft", "energy_above_hull_meV_per_atom": 0, "band_gap_eV": 0.09, "magnetic_order": "ferromagnetic", "kind_of_order_is_decided_in_this_method": false}, "notes_on_the_results": {"notes": ["At their nearest, the two edges' k-points lie 0.25 Å⁻¹ apart.", "Both edges belong to the majority spin.", "The remaining notes are on the crystal's structure and ground state.", "The magnetic order is undecided, since no order with opposed spins was tried."]}, "run_times": {"this_property": ["HSE06 single point with band energies, 5 runs (54 atoms, 16 k-points, spin-polarised): from 3.1 min (bands at 4 k-points) to 10 min (bands at 19 k-points) on 32 vCPUs (AMD EPYC), summing to 29 min.", "PBEsol+U single point, 2 runs (54 atoms, 4 k-points, spin-polarised): 16 to 26 s each on 4 vCPUs (AMD EPYC).", "PBEsol+U search for the lowest filling of the orbitals (54 atoms, 4 k-points, spin-polarised, light settings): 2.8 min on 16 vCPUs (AMD EPYC).", "Together these used 16 vCPU-hours."]}}